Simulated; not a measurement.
{"formula": "Ti2InC", "space_group": "P6_3/mmc", "property": "a first look at the mean thermal expansion and, from orthorhombic up, each axis's", "method": {"name": "quasi-harmonic phonons in a learned potential, starting from the crystal as relaxed in r²SCAN", "program": "the learned potential PET-MAD", "settings": {"potential": "PET-MAD"}, "run_in": "PET-MAD", "by_quantity": ["bulk modulus: PET-MAD, Reuss's bound at 300 K, on a structure that the potential relaxed and DFT didn't", "Grüneisen parameter: PET-MAD, quasi-harmonic to first order, on a structure that the potential relaxed and DFT didn't, at 300 K", "heat capacity: PET-MAD, quasi-harmonic to first order, at constant pressure, on a structure that the potential relaxed and DFT didn't, at 300 K", "linear thermal expansion: PET-MAD, quasi-harmonic to first order, on a structure that the potential relaxed and DFT didn't, at 300 K; a mean over directions", "mean linear thermal expansion: PET-MAD, quasi-harmonic to first order, on a structure that the potential relaxed and DFT didn't; a mean over directions"], "in_general": "The potential, not DFT, relaxes the crystal, whose phonons are calculated with it pulled and pushed. Grüneisen's relation gives the expansion, at the volume of 0 K. A potential's phonons can change erratically with strain. Which axis expands most is often wrong. The potential gives the forces and stresses. Our own scripts relax the crystal and take its compliance and force constants by finite differences, phonopy interpolates those, and the scripts sum over the modes.", "caveats": ["This first-order formula was chosen here over the full quasi-harmonic one because it matched measured expansions better, and this crystal may have been among those compared."]}, "notes": ["Thermal expansion, quasi-harmonic to first order, in the learned potential PET-MAD, which learned r²SCAN. The potential itself relaxed the crystal, to 15.01 Å³ per atom, and every value here is for that structure, which DFT didn't relax. The phonons are on a dense mesh, with the crystal pulled and pushed a little. The axes are those of its cell in P6_3/mmc, with a = 3.14 and c = 14.08 Å. The values along them are very unsure: the length of our pulls alone can part two equivalent directions by 10 × 10⁻⁶/K, as it did when hcp Zr was treated as orthorhombic. It leaves out electrons, spins, defects, melting and other changes of phase, and any anharmonicity beyond the modes' shift with strain."], "structure": {"cell": {"a": 3.132, "c": 14.138}, "sites": [["Ti", "4f", "1/3", "2/3", 0.5785], ["In", "2c", "1/3", "2/3", 0.25], ["C", "2a", 0, 0, 0]], "relaxed_in": "r²SCAN", "starting_structure": "a calculated one from the Materials Project"}, "values": {"mean_linear_thermal_expansion_at_300_K_by_a_learned_potential_in_10⁻⁶/K": 4.9, "mean_linear_thermal_expansion_from_300_to_1000_K_by_a_learned_potential_in_10⁻⁶/K": 5.5, "mean_Grüneisen_parameter_at_300_K_by_a_learned_potential": 0.85, "thermal_pressure_coefficient_at_300_K_by_a_learned_potential_in_MPa/K": 1.9, "Reuss_bulk_modulus_at_300_K_by_a_learned_potential_in_GPa": "130.2 (and 129.8 at 0 K without vibrations)", "heat_capacity_at_constant_pressure_at_300_K_by_a_learned_potential_in_J/(K·mol_of_atoms)": 20.5, "thermal_expansion_along_a_at_300_K_by_a_learned_potential_in_10⁻⁶/K": 4.6, "thermal_expansion_along_b_at_300_K_by_a_learned_potential_in_10⁻⁶/K": 4.6, "thermal_expansion_along_c_at_300_K_by_a_learned_potential_in_10⁻⁶/K": 5.5}, "notes_on_the_results": {"notes": ["At 300 K the mean linear coefficient is 4.9 × 10⁻⁶/K: 4.6 across c and 5.5 along c. The mean coefficient is 2.5 at 100 K, 4.1 at 200 K, 5.3 at 400 K, 5.5 at 500 K, 5.7 at 700 K, 5.8 at 1000 K and 5.8 at 1300 K, and averages 5.5 from 300 to 1000 K. The modes and the stiffness are kept as at 0 K, so a real crystal's coefficient usually rises further when hot.", "At 300 K the coefficient is the mean Grüneisen parameter, 0.85, times the heat capacity, 2.25 J/(K cm³), over three times the bulk modulus, 130.0 GPa by Reuss's bound, all at the volume that zero-point motion gives at 0 K. The first two multiply to the thermal pressure coefficient, by which the pressure rises at fixed volume: 1.90 MPa/K.", "The lowest third of the modes, at 126 cm⁻¹ on average and with 74% of their kinetic energy on In, have a Grüneisen parameter of 1.02, and add 2.3 × 10⁻⁶/K to the mean coefficient. For the middle third (255 cm⁻¹, 96% on Ti) those are 0.71 and 1.5, and for the highest (529 cm⁻¹, 70% on C) 0.76 and 1.1.", "If the cell were held, the thermal pressure would grow by 1.88 across c and 1.93 along c, in MPa/K. The compliances that turn that into strain, at the volume of 0 K, are S₁₁ + S₁₂ = 3.32, S₁₃ = −0.87 and S₃₃ = 4.55 per TPa.", "Zero-point motion changes the static crystal's volume by +0.38%, and warming to 300 K by a further +0.27%. That takes the bulk modulus from the static crystal's 129.8 GPa to 130.2. The heat capacity at 300 K is 20.4 J/(K·mol of atoms) at constant volume, and 20.5 at constant pressure."], "on_the_method": {"caveats": ["The phonons are on a dense mesh, with the crystal pulled and pushed a little. The axes are those of its cell in P6_3/mmc, with a = 3.14 and c = 14.08 Å. The values along them are very unsure: the length of our pulls alone can part two equivalent directions by 10 × 10⁻⁶/K, as it did when hcp Zr was treated as orthorhombic. It leaves out electrons, spins, defects, melting and other changes of phase, and any anharmonicity beyond the modes' shift with strain."]}}, "run_times": {"this_calculation": ["The learned potential PET-MAD, relaxation (8 atoms): 20 s on 4 vCPUs (AMD EPYC).", "The learned potential PET-MAD, relaxation, and quasi-harmonic phonons in supercells (8-atom unit cell): 2.0 min on 4 vCPUs (AMD EPYC).", "Together these used 9.3 vCPU-minutes."]}}